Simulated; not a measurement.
{"formula": "BaNi2Sn2O7", "space_group": "I4/mmm", "property": "dielectric response", "method": {"name": "r²SCAN+U (U = 2.4 eV on Ni) finite displacements for the vibrations and the Born charges, by forces and Berry phases, and HSE06 perturbation theory for the electronic permittivity, at 0 K, in its magnetic order and averaged over that order's domains", "program": "dft", "known_error": "In our tests of this method on magnetic insulators in which HSE06 gave a value, most of them with a U, the electronic permittivity was typically 5% from the measured one (12 crystals, whose mean errors reached 10%), and the static one typically 7% (15, many measured at room temperature, whose mean errors reached 21%)."}, "notes": ["Perturbation theory here doesn't take r²SCAN with spin, so the electronic permittivity is HSE06's, on the same structure.", "The indices and the reflectance, at normal incidence, hold well below the gap and above the vibrations, and the polarisability is by Clausius and Mossotti's relation. A single permittivity is a mean over directions, and the single index and the reflectance follow from the mean electronic permittivity. The principal indices are listed lowest first, and the birefringence is their spread.", "Tensors have x along a and y in the plane of a and b, and a Born tensor is that of the atom at its site's listed position, with a row for each direction of the field. An element's sites are numbered in the structure's order.", "The listed frequencies are harmonic, at Γ and transverse, with each degenerate set given once. Stability away from Γ wasn't calculated.", "The values leave out spin–orbit coupling.", "The remaining notes are on the crystal's structure and ground state.", "In our tests on oxides of divalent Mn or Ni, the gap in r²SCAN with a U was mostly too narrow, by up to 1.8 eV.", "r²SCAN+U can choose the wrong magnetic order, or give one to a crystal that really has none."], "structure": {"cell": {"a": 4.152, "c": 16.966}, "sites": [["Ba", "2a", 0, 0, 0], ["Ni", "4d", 0, 0.5, 0.25], ["Sn", "4e", 0, 0, 0.3809], ["O", "2b", 0, 0, 0.5], ["O", "4e", 0, 0, 0.2607], ["O", "8g", 0, 0.5, 0.1235]], "relaxed_in": "r²SCAN+U (U = 2.4 eV on Ni)", "starting_structure": "a calculated one from the Alexandria database"}, "values": {"static_permittivity": 14.8, "electronic_permittivity": 4.22, "ionic_permittivity": 10.6, "refractive_index": 2.06, "principal_refractive_indices": [2.048, 2.059, 2.059], "birefringence": 0.011, "reflectance_below_the_gap": 0.119, "electronic_polarisability_Å3_per_formula_unit": 18.1, "static_permittivity_tensor": [[15.0, 0, 0], [0, 15.0, 0], [0, 0, 14.6]], "electronic_permittivity_tensor": [[4.24, 0, 0], [0, 4.24, 0], [0, 0, 4.19]], "born_charges_e": [{"site": "Ba", "mean": 2.75, "tensor": [[2.67, 0, 0], [0, 2.67, 0], [0, 0, 2.93]]}, {"site": "Ni", "mean": 2.09, "tensor": [[2.11, 0, 0], [0, 2.11, 0], [0, 0, 2.06]]}, {"site": "Sn", "mean": 4.33, "tensor": [[4.47, 0, 0], [0, 4.47, 0], [0, 0, 4.03]]}, {"site": "O1", "mean": -2.43, "tensor": [[-1.92, 0, 0], [0, -1.92, 0], [0, 0, -3.44]]}, {"site": "O2", "mean": -2.05, "tensor": [[-2.29, 0, 0], [0, -2.29, 0], [0, 0, -1.57]]}, {"site": "O3", "mean": -2.27, "tensor": [[-3.17, 0, 0], [0, -1.49, 0], [0, 0, -2.13]]}], "infrared_active_frequencies_cm-1": [107, 118, 164, 226, 248, 265, 299, 409, 582, 608, 732], "permittivity_that_each_adds": [1.64, 1.06, 0.03, 1.51, 0.21, 2.1, 1.96, 1.39, 0.11, 0.51, 0.11], "other_optical_frequencies_cm-1": [115, 184, 221, 226, 277, 294, 298, 435, 448, 576, 612], "highest_polar_longitudinal_frequency_cm-1": 778}, "ground_state": {"method": "r²SCAN+U", "program": "dft", "energy_above_hull_meV_per_atom": 49, "magnetic_order": "antiferromagnetic"}, "notes_on_the_results": {"notes": ["Of the 10.6 that the ions add to the mean permittivity, 2.10 comes from the vibration at 265 cm⁻¹ (kinetic energy 90% O), 1.96 from that at 299 cm⁻¹ (79% O and 19% Sn) and 1.64 from that at 107 cm⁻¹ (72% Ba and 19% Ni). The polar vibrations' mean frequency, weighted by what each adds and taken over inverse squares, is 184 cm⁻¹.", "The lowest optical vibration's kinetic energy is 72% Ba and 19% Ni, and the highest one's 96% O.", "The structure's symmetry forbids piezoelectricity.", "For comparison, the crystal was relaxed again and calculated wholly in PBEsol, with a U of 6.2 eV on Ni. Its volume there is 0.2% smaller. Its gap on the k-mesh is then 1.38 eV. That gives a mean electronic permittivity of 4.93 and a static one of 17.7, with the lowest vibration at 98 cm⁻¹. That relaxation, and any run in PBEsol with phonons or Berry phases, count in this record's times, but not in its values."]}, "run_times": {"this_property": ["r²SCAN+U finite-difference Γ-point phonons with their ground state (24 atoms, 75 k-points, spin-polarised): 9.6 min on 16 vCPUs (Intel Xeon).", "r²SCAN+U single point with Berry-phase polarisation, 16 runs (24 atoms, 5×5×5 k-mesh, spin-polarised): 17 to 89 s each on 16 vCPUs, summing to 14 min.", "HSE06 single point (24 atoms, 3×3×3 k-mesh, spin-polarised): 39 s on 16 vCPUs (Intel Xeon).", "HSE06 DFPT permittivity and Born charges with their ground state (24 atoms, 3×3×3 k-mesh, further k-points of its own for the field's response, spin-polarised): 15 min on 32 vCPUs (Intel Xeon).", "PBEsol+U single point (24 atoms, 36 k-points, spin-polarised): 16 s on 4 vCPUs (AMD EPYC).", "PBEsol+U single point (24 atoms, 160 k-points, spin-polarised): 17 s on 16 vCPUs (AMD EPYC).", "PBEsol+U relaxation (24 atoms, 36 k-points, spin-polarised, 4 steps): 12 s on 16 vCPUs (Intel Xeon).", "PBEsol+U single point with band energies, 2 runs (24 atoms, 160 k-points, spin-polarised): 11 s (bands at 4 k-points) and 26 s (bands at 63 k-points) on 16 vCPUs (AMD EPYC).", "PBEsol+U DFPT Γ-point phonons, permittivity and Born charges with their ground state (24 atoms, 72 k-points, further k-points of its own for the field's response, spin-polarised): 4.5 min on 16 vCPUs (Intel Xeon).", "Together these used 16 vCPU-hours."]}}